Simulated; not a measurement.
{"formula": "CuF2", "space_group": "P2_1/c", "property": "band gap and magnetic moments under pressure", "method": {"name": "r²SCAN, from cells of slightly less and more volume with the shape and atoms relaxed, at 0 K", "program": "dft", "known_error": "In our tests of r²SCAN on nine mostly stiff crystals without moments, the gap's dE/d ln V was on average 1.0 eV from the measured one and its dE/dP 7 meV per GPa, though a soft crystal's error per GPa can be many times that, and those tests say nothing of a magnet's slopes."}, "notes": ["The remaining notes are on the crystal's structure and ground state.", "r²SCAN can choose the wrong magnetic order, or give one to a crystal that really has none."], "caution": "The crystal's structure or ground state is in some doubt; see the notes after the results.", "structure": {"cell": {"a": 3.331, "b": 4.528, "c": 5.303, "beta": 120.59}, "sites": [["Cu", "2a", 0, 0, 0], ["F", "4e", 0.2484, 0.1995, 0.7906]], "relaxed_in": "r²SCAN", "starting_structure": "a calculated one from the Open Quantum Materials Database"}, "values": {"gap_slope_with_pressure_meV_per_GPa": -35.4, "gap_slope_with_log_volume_eV": 2.85, "least_direct_gap_slope_with_log_volume_eV": 2.5, "log_moment_slope_with_log_volume": 0.06, "hydrostatic_bulk_modulus_GPa": 80.6}, "ground_state": {"method": "r²SCAN", "program": "dft", "energy_above_hull_meV_per_atom": 0, "band_gap_eV": 1.37, "magnetic_order": "antiferromagnetic"}, "notes_on_the_results": {"notes": ["With 2% less and more volume (steps of 0.02 in ln V), and the shape and atoms relaxed, in the same magnetic order, the pressure changes by +1.74 and −1.49 GPa, which is a bulk modulus of 80.6 GPa. Each 1% of volume changes a by 0.42%, b by 0.26% and c by 0.13%, and the angles too.", "The r²SCAN gap changes by −57 meV when squeezed and by +57 meV when stretched, so dE/d ln V is 2.85 eV and dE/dP is −35.4 meV per GPa.", "The least direct gap changes by −50 meV when squeezed and by +50 meV when stretched, so its dE/d ln V is 2.50 eV and its dE/dP is −31.1 meV per GPa.", "The integral of the spin density's size, which is 0.31 μB per atom, changes by −0.13% when squeezed and by +0.10% when stretched, so d ln m/d ln V is 0.06.", "The remaining notes are on the crystal's structure and ground state.", "The crystal's relaxation began in space group Pnnm with 6 atoms in the primitive cell, and didn't keep that symmetry.", "Only estimates put some other structures of this formula higher, so one may still be lower. They rest partly on a stored DFT result in the DFT code's r²SCAN, and partly on a structure that a learned potential relaxed, and DFT didn't.", "Without a U, the gap in r²SCAN of a compound with moments on an open d shell can be several times too narrow."]}, "run_times": {"this_property": ["r²SCAN relaxation in a fixed cell, 9 runs (12 atoms, 294 k-points, spin-polarised): from 7 s (1 step) to 31 s (4 steps) on 16 vCPUs, summing to 2.3 min.", "r²SCAN single point with band energies, 3 runs (12 atoms, 294 k-points, bands at 87 k-points, spin-polarised): 10 to 12 s each on 16 vCPUs (AMD EPYC), summing to 33 s.", "Together these used 45 vCPU-minutes."]}}